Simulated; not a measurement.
{"formula": "Mn3Fe4", "space_group": "I4/mmm", "property": "plasma frequency and Fermi velocity", "method": {"name": "r²SCAN", "program": "The DFT code and BoltzTraP2 26.3.1", "known_error": "In our tests on 28 metals, its plasma frequencies missed the measured ones by 13% in the median and were mostly too high, most of all in the magnets Fe and FeSn, at 1.7 and 2.6 times the measured."}, "notes": ["BoltzTraP2 interpolated the bands from 572 irreducible k-points. The sums over the Fermi surface are at 300 K, without spin–orbit coupling. The plasma frequency is Drude's, unscreened. All electrons are taken to have one mean free path λ, which isn't calculated. Correlations that make electrons heavier are left out.", "These are the figures of the magnetic order that is given, and can change much with that order.", "The remaining notes are on the crystal's structure and ground state.", "r²SCAN puts the magnetic metals Cr, Fe and Co too low in energy beside many of their compounds, so one that has been made can seem unstable, most of all where that element is among its competing phases.", "r²SCAN can give a metal moments that are too large, or that the real one lacks, and can choose the wrong order.", "r²SCAN's large moments on Mn made several metals' volumes over 5% too large in our tests."], "caution": "The crystal's structure or ground state is in some doubt; see the notes after the results.", "values": {"plasma_frequency_eV": 3.27, "rms_fermi_velocity_1e5_m_per_s": 2.64, "resistivity_times_mean_free_path_1e-16_ohm_m2": 13.5, "lowest_plasma_frequency_eV": 1.49, "highest_plasma_frequency_eV": 3.87, "resistivity_times_mean_free_path_along_best_axis_1e-16_ohm_m2": 9.85, "resistivity_times_mean_free_path_along_worst_axis_1e-16_ohm_m2": 53.6, "spin_polarisation_of_current_percent": 9}, "structure": {"cell": {"a": 2.986, "c": 19.833}, "sites": [["Mn", "2a", 0, 0, 0], ["Mn", "4e", 0, 0, 0.2858], ["Fe", "4e", 0, 0, 0.1381], ["Fe", "4e", 0, 0, 0.4243]], "relaxed_in": "r²SCAN", "starting_structure": "a calculated one from the Alexandria database"}, "ground_state": {"method": "r²SCAN", "program": "dft", "energy_above_hull_meV_per_atom": 62, "magnetic_order": "ferrimagnetic", "kind_of_order_is_decided_in_this_method": false}, "notes_on_the_results": {"notes": ["The plasma frequency is 3.87 eV in the ab plane and 1.49 along c, with a root mean square of 3.27.", "The resistivity times λ is 9.85 × 10⁻¹⁶ Ω m² in the ab plane and 53.6 along c, with a harmonic mean of 13.5.", "The mean plasma frequency is 2.41 eV for the majority spin and 2.21 eV for the minority spin, which add in squares. In these sums the two spins have 0.39 and 0.36 states per eV and atom, with root-mean-square velocities of 2.70 and 2.57 × 10⁵ m/s. With one relaxation time, the current's spin polarisation is 9%, in favour of the majority spin.", "The remaining notes are on the crystal's structure and ground state.", "The magnetic order is undecided, since most of the net moment is that of Mn spins, alone or in chains or layers, on which the other spins' couplings largely cancel, and no order was obtained that differs only in that these alternate.", "In its magnetic order, a distortion shifts atoms by up to 0.02 Å, which is averaged out in the structure that is given."]}, "run_times": {"this_property": ["r²SCAN single point with band energies, 5 runs (7 atoms, 1,152 k-points, spin-polarised): from 16 s (bands at 106 k-points) to 37 s (bands at 572 k-points) on 16 vCPUs (AMD EPYC), summing to 2.1 min.", "BoltzTraP2, band interpolation and Boltzmann transport, 3 runs (7 atoms, 13 bands): from 7 s (106 irreducible k-points) to 10 s (572 irreducible k-points) on 4 vCPUs (AMD EPYC), summing to 25 s.", "Together these used 35 vCPU-minutes."]}}